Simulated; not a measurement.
{"formula": "La3YBi4", "space_group": "Cmmm", "property": "Bader charges", "method": {"name": "r²SCAN+rVV10, with Bader's analysis of the density", "program": "our DFT code", "known_error": "In our tests on over 100 crystals, our DFT code's and VASP's mean charges of an element differed by 0.01 e in the median, and by about 0.3 e at most, in perchlorates, where our DFT code's match a calculation with all the electrons."}, "notes": ["A Bader charge is not an oxidation state: in a salt it's usually smaller, and in an alloy it also counts how the atoms share the space.", "Our own script averages the atoms' charges, and gives any maximum of the density on a bond between two like atoms of a non-metal or metalloid to those atoms.", "Electrons between the atoms, as in an electride, count as an atom's unless the density has a maximum there.", "The values leave out spin–orbit coupling."], "structure": {"cell": {"a": 9.253, "b": 13.09, "c": 4.631}, "sites": [["La", "2a", 0, 0, 0], ["La", "4f", 0.25, 0.25, 0.5], ["Y", "2b", 0.5, 0, 0], ["Bi", "4h", 0.2583, 0, 0.5], ["Bi", "4i", 0, 0.2542, 0]], "relaxed_in": "r²SCAN+rVV10", "starting_structure": "a calculated one from the Alexandria database"}, "values": {"mean_charges_e": {"La": 1.55, "Y": 1.72, "Bi": -1.59}, "mean_basin_volumes_Å3": {"La": 24.9, "Y": 18.4, "Bi": 46.9}}, "ground_state": {"method": "r²SCAN+rVV10", "program": "our DFT code", "energy_above_hull_meV_per_atom": 11, "magnetic_order": "none"}, "notes_on_the_results": {"notes": ["The remaining notes are on the crystal's structure and ground state.", "Spin–orbit coupling takes the ground state's density of states at the Fermi level from 0.09 to 0.14 per eV per atom."]}, "run_times": {"this_property": ["Our DFT code, r²SCAN+rVV10 single point with Bader charges (8 atoms, 324 k-points): 14 s on 16 vCPUs (AMD EPYC)."]}}